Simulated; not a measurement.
{"formula": "C15H12O4", "space_group": "P2_1", "property": "band gap", "method": {"name": "HSE06, without phonons or spin–orbit coupling, but for the values that name the coupling", "program": "dft", "known_error": ""}, "notes": ["HSE06's band edges were sought on its k-mesh, at points where the ground state's bands lie at or near their edges, and where its own levels pointed to a narrower gap. So a place that symmetry doesn't fix is usually taken from those bands, and is only rough.", "Coordinates of k are in the reciprocal axes of the conventional cell."], "structure": {"cell": {"a": 10.115, "b": 4.97, "c": 11.465, "beta": 100.44}, "sites": [["C", "2a", 0.0931, 0, 0.3998], ["C", "2a", 0.1081, 0.7001, 0.2107], ["C", "2a", 0.1382, 0.4863, 0.0217], ["C", "2a", 0.1491, 0.9156, 0.2927], ["C", "2a", 0.1781, 0.6829, 0.1071], ["C", "2a", 0.2002, 0.4657, 0.9232], ["C", "2a", 0.2028, 0.2003, 0.4587], ["C", "2a", 0.25, 0.0866, 0.2798], ["C", "2a", 0.2828, 0.8605, 0.0936], ["C", "2a", 0.3037, 0.6406, 0.9103], ["C", "2a", 0.3061, 0.2009, 0.6684], ["C", "2a", 0.3006, 0.0903, 0.5616], ["C", "2a", 0.3275, 0.0735, 0.182], ["C", "2a", 0.3454, 0.8365, 0.9955], ["C", "2a", 0.3854, 0.8568, 0.5389], ["H", "2a", 0.0301, 0.7712, 0.6827], ["H", "2a", 0.0579, 0.3508, 0.034], ["H", "2a", 0.0824, 0.8351, 0.4603], ["H", "2a", 0.1569, 0.3861, 0.4826], ["H", "2a", 0.1677, 0.3123, 0.8572], ["H", "2a", 0.2421, 0.3699, 0.6802], ["H", "2a", 0.324, 0.6848, 0.5031], ["H", "2a", 0.3534, 0.6253, 0.8346], ["H", "2a", 0.3733, 0.1209, 0.7453], ["H", "2a", 0.4267, 0.9729, 0.9865], ["H", "2a", 0.4511, 0.7957, 0.6206], ["H", "2a", 0.4484, 0.9068, 0.4738], ["O", "2a", 0.0361, 0.6192, 0.63], ["O", "2a", 0.0194, 0.5366, 0.2228], ["O", "2a", 0.2803, 0.2706, 0.364], ["O", "2a", 0.4207, 0.2269, 0.1776]], "relaxed_in": "r²SCAN+rVV10", "starting_structure": "a measured one from the Crystallography Open Database"}, "values": {"band_gap_eV": 2.78, "gap_type": "direct", "valence_top_at": "near k = (0.48, 0.42, −0.51)", "conduction_bottom_at": "near k = (0.48, 0.42, −0.51)", "least_direct_gap_eV": 2.78, "band_gap_with_spin_orbit_eV": 2.78}, "ground_state": {"method": "r²SCAN+rVV10", "program": "dft", "energy_above_hull_meV_per_atom": 253, "band_gap_eV": 1.95, "magnetic_order": "none"}, "notes_on_the_results": {"notes": ["Spin–orbit coupling doesn't change the gap in r²SCAN on this structure, and so is taken not to change HSE06's.", "The remaining notes are on the crystal's structure and ground state.", "Its volume ends 7% smaller than in the measured structure from which it began. The calculation leaves out thermal and zero-point expansion."]}, "run_times": {"this_property": ["HSE06 single point with band energies (62 atoms, 18 k-points, bands at 8 k-points): 58 s on 32 vCPUs (Intel Xeon).", "r²SCAN single point, 2 runs (62 atoms): 13 s (18 k-points) and 19 s (72 k-points) on 16 vCPUs (Intel Xeon).", "r²SCAN single point with band energies, 3 runs (62 atoms, 18 k-points): from 21 s (bands at 23 k-points) to 36 s (bands at 38 k-points) on 16 vCPUs (Intel Xeon), summing to 91 s.", "r²SCAN+SOC single point with band energies (62 atoms, 18 k-points, with a search for the band edges over many further k-points): 3.5 min on 16 vCPUs (Intel Xeon).", "Together these used 2.0 vCPU-hours.", "Of these, the runs added for a study of the band edges with spin–orbit coupling (methods run: r²SCAN, r²SCAN+SOC) used 88 vCPU-minutes.", "A calculation may also rest on runs that weren't added for it."]}}